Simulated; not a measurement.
{"title": "On amorphous AlF₃, one Al atom takes 2 H in exchange for the surface's halide", "sort": "ligand exchange", "process": "A model of a step in thermal atomic layer etching. Materials and reagents are varied systematically, so this pair needn't be a known or workable etch.", "surface": "amorphous AlF₃. The reacting atom is one of the top Al atoms, chosen for its low coordination. It starts with 5 F as neighbours, of which 1 F is terminal.", "notation": "Each energy is that of its equation's right side less the left, so it's negative where energy is released. What isn't in square brackets is a gas.", "series": [{"series": "On fluorides and fluorinated surfaces, a metal atom takes 2 H in exchange for the surface's halide", "what_changes": "the surface", "here": "amorphous AlF₃"}, {"series": "On surfaces of AlF₃, a metal atom takes 2 H in exchange for the surface's halide", "what_changes": "the face or the site", "here": "amorphous AlF₃"}, {"series": "On amorphous AlF₃, one Al atom takes 2 of an anionic ligand in exchange for the surface's halide", "what_changes": "the ligand", "here": "H"}, {"series": "On amorphous AlF₃, one Al atom takes one H after another", "what_changes": "their number", "here": 2}], "method": {"slab": "The slab is the lowest of 16 melts that were quenched within about 25 ps by the learned potential PET-MAD with D3(BJ). Both its sides were relaxed in r²SCAN+rVV10 before its lowest atoms were held. For this record DFT relaxed all but the 46 held atoms of the slab's 104 (Al₂₆F₇₈), in a periodic cell of 11.80 by 11.80 Å at 90° (1.39 nm²) that is 30 Å high.", "dft": "Plane-wave PAW DFT in our DFT code, with a cutoff of 570 eV (around which the plane waves fade out), the Γ point alone, Gaussian smearing of 0.02 eV and a dipole correction. Each gas is one molecule in a box, at the same cutoff. Structures were converged on r²SCAN+rVV10's own forces, to 0.03 eV/Å unless a doubt says otherwise, by our optimiser, in which a learned potential only chooses the next point. Each energy is then a single point with a search for lower electronic states, magnetic ones included. The values in HSE06-D3(BJ), rev-vdW-DF2, RPBE and ωB97M-V are such single points on r²SCAN+rVV10's structures, and not those methods' own minima or saddles. RPBE has no dispersion term, so can put a state that dispersion binds, as it does a large adsorbed molecule, far too high.", "search": "Each changed surface was searched with the potential PET-MAD-S 1.6, learned from r²SCAN without spin, with D3(BJ) added, in 144 to 576 relaxations from random starts, short hot dynamics, ligands placed anew and hops of anions. Only forms in which every ligand is whole and bonded to the reacting atom, and no other metal atom has moved by over 1.6 Å, were counted. Those counts include a deeper search, from new starts and with more moves of anions, for the surface with 2 H on its Al atom and 2 F fewer and the surface without its Al atom and 3 F. The vacancy was also searched without the limit on moves, which gained 0.1 eV at most. Molecules' shapes and spins were searched with the learned potential OrbMol-v2. DFT relaxed the lowest one or few of each, and its own lowest is given. A lower form may exist."}, "known_errors": ["This sort missed our check against the temperatures at which chlorosilanes and TiCl₄ begin to etch fluoride powders, which tests only an order. Over 17 cases, the energy of an atom's whole removal from one flat face in r²SCAN+rVV10 put 28 of 38 like pairs (74%) in the measured order, where the mark was 75% and chance gives 50%. Those cases rest on seven slabs, and no other ligand or sort of surface was tested.", "A search with twice the effort and another seed led DFT to a form of one of the changed surfaces over 0.1 eV lower in 11 of 46 repeated cases (by up to 1.33 eV). Those repeats were made without any deeper search. On halides, slabs with 1.5 to 2.1 times the atoms changed 12 cases' energies by 0.076 eV on average (2.1% of their mean size), and by at most 0.22. VASP, on the same structures and where it found the same total moments, changed 26 cases' energies by 0.035 eV on average (1.3% of their mean size), and by at most 0.18. A finer k-mesh changed 24 cases' energies by 0.007 eV on average (0.2% of their mean size), and by at most 0.08.", "With two or more ligands on the atom, one search alone can miss a far lower form. ", "Molecules and crystals passed our check of the changes between like cases, against measured or tabulated enthalpies, which include the vibrations that these energies lack. r²SCAN+rVV10's mean errors, with their shares of the enthalpies' mean size, were 0.17 eV (5%) for 19 sublimations of halides, 0.10 eV (9%) for 13 gaseous dimers and adducts, 0.31 eV (33%) for 9 gas reactions that each exchange two to four F for Cl (half of it from InF₃ alone) and 0.33 eV (35%) for 4 reactions that form gaseous acetylacetonates. In the first two groups its values mostly lie above the enthalpies. On r²SCAN+rVV10's structures the four shares were 4, 8, 50 and 52% in HSE06-D3(BJ); 11, 10, 39 and 46% in rev-vdW-DF2; 43, 42, 41 and 53% in RPBE; 4, 5, 35 and 24% in ωB97M-V.", "Energies are electronic ones, extrapolated to no smearing, with no zero-point, thermal or entropy terms and no spin–orbit coupling. They hold for this slab and coverage, and the slab's size wasn't varied for this case.", "These are differences between minima. No barrier was calculated, nor any decomposition of the ligands, and each gas is the one written molecule, though some would condense or form larger ones."], "doubts": ["An amorphous surface has many unlike sites, and this is one site of one small model."], "values": [{"quantity": "energy to take up the last ligand from its acid", "definition": "[the surface with 1 H on its Al atom and 1 F fewer] + H₂ → [the surface with 2 H on its Al atom and 2 F fewer] + HF", "eV": {"r²SCAN+rVV10": 2.29, "HSE06-D3(BJ)": 2.02, "rev-vdW-DF2": 2.08, "RPBE": 1.8, "ωB97M-V": 2.2}, "agreement": "The 4 methods with dispersion agree on the sign, and span 0.27 eV, or 12% of r²SCAN+rVV10's value. RPBE, without dispersion, has the same sign as r²SCAN+rVV10."}, {"quantity": "energy for the atom to leave with its ligands", "definition": "[the surface with 2 H on its Al atom and 2 F fewer] → [the surface without its Al atom and 3 F] + AlH₂F", "eV": {"r²SCAN+rVV10": 3.76, "HSE06-D3(BJ)": 3.41, "rev-vdW-DF2": 3.23, "RPBE": 2.18, "ωB97M-V": 3.57}, "agreement": "The 4 methods with dispersion agree on the sign, and span 0.53 eV, or 14% of r²SCAN+rVV10's value. RPBE, without dispersion, has the same sign as r²SCAN+rVV10."}, {"quantity": "energy for the atom to leave as its plain halide", "definition": "[the starting surface] → [the surface without its Al atom and 3 F] + AlF₃", "eV": {"r²SCAN+rVV10": 4.39, "HSE06-D3(BJ)": 3.93, "rev-vdW-DF2": 3.69, "RPBE": 2.43, "ωB97M-V": 4.2}, "agreement": "The 4 methods with dispersion agree on the sign, and span 0.70 eV, or 16% of r²SCAN+rVV10's value. RPBE, without dispersion, has the same sign as r²SCAN+rVV10."}, {"quantity": "energy of the whole removal from this site", "definition": "[the starting surface] + 2 H₂ → [the surface without its Al atom and 3 F] + AlH₂F + 2 HF", "eV": {"r²SCAN+rVV10": 7.86, "HSE06-D3(BJ)": 7.04, "rev-vdW-DF2": 6.97, "RPBE": 5.52, "ωB97M-V": 7.46}, "agreement": "The 4 methods with dispersion agree on the sign, and span 0.89 eV, or 11% of r²SCAN+rVV10's value. RPBE, without dispersion, has the same sign as r²SCAN+rVV10."}, {"quantity": "dimerisation energy of the product", "definition": "2 AlH₂F → (AlH₂F)₂", "eV": {"r²SCAN+rVV10": -2.07, "HSE06-D3(BJ)": -1.93, "rev-vdW-DF2": -1.78, "RPBE": -1.5, "ωB97M-V": -1.95}, "agreement": "The 4 methods with dispersion agree on the sign, and span 0.29 eV, or 14% of r²SCAN+rVV10's value. RPBE, without dispersion, has the same sign as r²SCAN+rVV10."}, {"quantity": "energy to take up the last ligand from another reagent", "definition": "[the surface with 1 H on its Al atom and 1 F fewer] + SiH₄ → [the surface with 2 H on its Al atom and 2 F fewer] + SiH₃F", "eV": {"r²SCAN+rVV10": 1.13, "HSE06-D3(BJ)": 1.02, "rev-vdW-DF2": 0.98, "RPBE": 0.82, "ωB97M-V": 1.1}, "agreement": "The 4 methods with dispersion agree on the sign, and span 0.15 eV, or 13% of r²SCAN+rVV10's value. RPBE, without dispersion, has the same sign as r²SCAN+rVV10."}, {"quantity": "energy of the whole removal from this site by that reagent", "definition": "[the starting surface] + 2 SiH₄ → [the surface without its Al atom and 3 F] + AlH₂F + 2 SiH₃F", "eV": {"r²SCAN+rVV10": 5.54, "HSE06-D3(BJ)": 5.04, "rev-vdW-DF2": 4.77, "RPBE": 3.57, "ωB97M-V": 5.25}, "agreement": "The 4 methods with dispersion agree on the sign, and span 0.77 eV, or 14% of r²SCAN+rVV10's value. RPBE, without dispersion, has the same sign as r²SCAN+rVV10."}], "notes": ["In the search for the surface with 2 H on its Al atom and 2 F fewer, the learned potential met a form 0.16 eV below its own lowest, in which a ligand was no longer bonded to the reacting atom, and which DFT didn't calculate. That form was passed over, so the state may be metastable."], "states": {"about": "All of these are r²SCAN+rVV10's, unless a key names another method. An atom's number is its place in the cell, and a bonded neighbour is any atom within about 1.3 times the sum of the covalent radii. A slab's gap and edges are those of the whole thin slab at its k-points, surface states and underside included, so they aren't the material's own. Where a molecule has no bound empty level, its LUMO is a state of its box. The dipole is the whole cell's, and is positive where its positive end is on top. Numbers differ from state to state. Positions are those of the reacting atom, its ligands and their bonded neighbours, or of the atoms around a vacancy, with the vacuum along +z.", "each": [{"state": "the starting surface", "formula": "Al₂₆F₇₈", "bonded_neighbours_Å": {"Al17": "F99 1.64, F79 1.80, F37 1.80, F102 1.83, F95 1.86"}, "bonds_that_tie_it_to_the_surface_Å": {"Al17": [1.8, 1.8, 1.83, 1.86]}, "bader_charges_e": {"Al17": 2.64}, "gap_eV": {"r²SCAN+rVV10": 6.56, "HSE06-D3(BJ)": 7.94}, "band_edges_from_the_vacuum_eV": {"r²SCAN+rVV10": {"highest_filled": -9.36, "lowest_empty": -2.8}, "HSE06-D3(BJ)": {"highest_filled": -10.57, "lowest_empty": -2.63}}, "dipole_e_Å": 0.62, "positions_Å": "Al17 8.90 16.93 15.01; F37 7.12 16.92 14.73; F79 10.69 17.07 14.83; F95 8.91 18.77 14.82; F99 8.87 16.38 16.55; F102 8.98 15.66 13.69"}, {"state": "the surface with 1 H on its Al atom and 1 F fewer", "formula": "Al₂₆HF₇₇", "bonded_neighbours_Å": {"Al17": "H104 1.55, F79 1.81, F37 1.82, F101 1.86, F95 1.88"}, "bonds_that_tie_it_to_the_surface_Å": {"Al17": [1.81, 1.82, 1.86, 1.88]}, "ligands'_bonds_to_metal_atoms_Å": ["H: H104–Al17 1.55"], "rise_from_its_starting_place_Å": 0.05, "bader_charges_e": {"Al17": 2.55, "H104": -0.73}, "gap_eV": {"r²SCAN+rVV10": 6.08, "HSE06-D3(BJ)": 6.94}, "dipole_e_Å": 0.83}, {"state": "the surface with 2 H on its Al atom and 2 F fewer", "formula": "Al₂₆H₂F₇₆", "other_starts_relaxed_by_dft_lie_higher_by_eV": [0.12, 0.23], "bonded_neighbours_Å": {"Al17": "H103 1.56, H104 1.74, F37 1.83, F100 1.85, F94 1.87"}, "bonds_that_tie_it_to_the_surface_Å": {"Al17": [1.83, 1.85, 1.87]}, "ligands'_bonds_to_metal_atoms_Å": ["H: H103–Al17 1.56", "H: H104–Al10 1.65, H104–Al17 1.74"], "rise_from_its_starting_place_Å": -0.02, "bader_charges_e": {"Al17": 2.51, "H103": -0.72, "H104": -0.79, "sum over the ligands": -1.51}, "gap_eV": {"r²SCAN+rVV10": 5.93, "HSE06-D3(BJ)": 6.75}, "band_edges_from_the_vacuum_eV": {"r²SCAN+rVV10": {"highest_filled": -8.39, "lowest_empty": -2.46}, "HSE06-D3(BJ)": {"highest_filled": -9.03, "lowest_empty": -2.28}}, "dipole_e_Å": 0.87, "positions_Å": "Al10 11.60 17.49 13.40; Al17 8.97 16.94 15.00; F37 7.16 16.94 14.75; F94 8.97 18.80 14.81; F100 9.00 15.66 13.67; H103 9.05 16.43 16.47; H104 10.68 17.10 14.72"}, {"state": "H₂", "formula": "H₂", "bonded_neighbours_Å": {"H1": "H2 0.74"}, "bader_charges_e": {"H1": 0.0, "H2": 0.0}}, {"state": "HF", "formula": "HF", "bonded_neighbours_Å": {"H1": "F2 0.92"}, "bader_charges_e": {"H1": 0.72, "F2": -0.72}}, {"state": "the surface without its Al atom and 3 F", "formula": "Al₂₅F₇₅", "other_starts_relaxed_by_dft_lie_higher_by_eV": [0.28, 0.29, 0.43, 0.45, 0.72], "bonded_neighbours_Å": {"F36": "Al21 1.72, Al14 1.96", "F92": "Al14 1.66", "Al10": "F100 1.73, F44 1.73, F66 1.75, F70 1.76, F59 1.83", "Al14": "F92 1.66, F35 1.85, F45 1.86, F66 1.86, F89 1.87, F36 1.96", "Al21": "F26 1.71, F36 1.72, F37 1.75, F42 1.80, F75 1.82", "Al23": "F76 1.71, F97 1.73, F59 1.74, F96 1.76, F34 1.80", "F96": "Al23 1.76, Al16 1.88", "Al16": "F30 1.63, F87 1.76, F88 1.80, F81 1.87, F96 1.88"}, "gap_eV": {"r²SCAN+rVV10": 6.15, "HSE06-D3(BJ)": 7.52}, "dipole_e_Å": 0.1, "positions_Å": "Al10 11.56 5.80 13.32; Al14 8.76 7.96 13.40; Al16 12.35 1.02 14.53; Al21 5.82 6.28 13.56; Al23 10.15 2.70 12.50; F36 7.53 6.43 13.46; F92 8.89 7.92 15.05; F96 10.89 2.07 13.97"}, {"state": "AlH₂F", "formula": "AlH₂F", "bonded_neighbours_Å": {"Al1": "H3 1.57, H2 1.57, F4 1.65"}, "bader_charges_e": {"Al1": 2.37, "H2": -0.74, "H3": -0.74, "F4": -0.89}, "homo_lumo_gap_eV": {"r²SCAN+rVV10": 6.01, "HSE06-D3(BJ)": 6.61}, "positions_Å": "Al1 7.66 8.07 7.95; H2 9.21 8.25 8.05; H3 6.85 7.65 6.67; F4 6.78 8.35 9.32"}, {"state": "AlF₃", "formula": "AlF₃", "bonded_neighbours_Å": {"Al1": "F4 1.63, F3 1.63, F2 1.63"}, "bader_charges_e": {"Al1": 2.6, "F4": -0.87}}, {"state": "(AlH₂F)₂", "formula": "Al₂H₄F₂", "bonded_neighbours_Å": {"Al1": "H3 1.57, H2 1.57, F4 1.82, F8 1.82", "Al5": "H6 1.57, H7 1.57, F8 1.82, F4 1.82"}, "bader_charges_e": {"Al1": 2.41, "Al5": 2.41, "H7": -0.75, "F8": -0.92}}, {"state": "SiH₄", "formula": "SiH₄", "bonded_neighbours_Å": {"Si1": "H2 1.48, H4 1.48, H3 1.48, H5 1.48"}, "bader_charges_e": {"Si1": 2.77, "H5": -0.69}}, {"state": "SiH₃F", "formula": "SiH₃F", "bonded_neighbours_Å": {"Si1": "H3 1.48, H2 1.48, H4 1.48, F5 1.60"}, "bader_charges_e": {"Si1": 2.96, "H4": -0.7, "F5": -0.87}}]}, "run_times": ["r²SCAN+rVV10 relaxation in our DFT code, with the learned potential PET-MAD choosing the steps, 16 runs (100 to 104 atoms): 39 to 94 s each on 16 vCPUs (AMD EPYC, Intel Xeon).", "r²SCAN+rVV10 single point in our DFT code, with a search for lower electronic states, 16 runs (100 to 104 atoms): 46 to 218 s each on 16 vCPUs (AMD EPYC, Intel Xeon).", "search for low forms with the learned potential PET-MAD and D3(BJ), 5 runs (100 to 104 atoms): 1,374 to 2,852 s each on 16 vCPUs (AMD EPYC).", "search for low forms with the learned potential PET-MAD and D3(BJ), 4 runs (100 to 104 atoms): 1,318 to 2,254 s each on 32 vCPUs (AMD EPYC).", "rev-vdW-DF2 single point in our DFT code, with a search for lower electronic states, 5 runs (100 to 104 atoms): 31 to 68 s each on 16 vCPUs (AMD EPYC).", "RPBE single point in our DFT code, with a search for lower electronic states, 5 runs (100 to 104 atoms): 21 to 107 s each on 16 vCPUs (AMD EPYC, Intel Xeon).", "HSE06-D3(BJ) single point in our DFT code, with a search for lower electronic states, 2 runs (100 to 104 atoms): 11 s each on one H200.", "ωB97M-V single point in our DFT code, with a search for lower electronic states, 2 runs (100 to 104 atoms): 31 to 33 s each on one H200.", "HSE06-D3(BJ) single point in our DFT code, with a search for lower electronic states, 2 runs (100 to 104 atoms): 17 to 24 s each on one H100.", "ωB97M-V single point in our DFT code, with a search for lower electronic states, 3 runs (100 to 104 atoms): 26 to 36 s each on one H100.", "HSE06-D3(BJ) single point in our DFT code, with a search for lower electronic states (104 atoms): 345 s on 16 vCPUs (Intel Xeon).", "search for a molecule's low forms with the learned potential OrbMol-v2, 7 runs (2 to 7 atoms): 13 to 26 s each on 8 vCPUs (AMD EPYC).", "r²SCAN+rVV10 relaxation of a molecule in our DFT code, with the learned potential OrbMol-v2 choosing the steps, 7 runs (2 to 8 atoms): 10 to 37 s each on 16 vCPUs (AMD EPYC, Intel Xeon).", "r²SCAN+rVV10 single point of a molecule in our DFT code, with a search for lower electronic states, 7 runs (2 to 8 atoms): 29 to 121 s each on 8 vCPUs (AMD EPYC, Intel Xeon).", "rev-vdW-DF2 single point of a molecule in our DFT code, with a search for lower electronic states, 7 runs (2 to 8 atoms): 16 to 53 s each on 8 vCPUs (AMD EPYC, Intel Xeon).", "RPBE single point of a molecule in our DFT code, with a search for lower electronic states, 7 runs (2 to 8 atoms): 8 to 23 s each on 8 vCPUs (AMD EPYC, Intel Xeon).", "HSE06-D3(BJ) single point of a molecule in our DFT code, with a search for lower electronic states, 7 runs (2 to 8 atoms): 19 to 56 s each on 8 vCPUs (AMD EPYC, Intel Xeon).", "ωB97M-V single point of a molecule in our DFT code, with a search for lower electronic states, 6 runs (2 to 5 atoms): 63 to 215 s each on 8 vCPUs (AMD EPYC, Intel Xeon).", "a run of our DFT code that needed more memory (8 atoms): 118 s on 8 vCPUs (Intel Xeon).", "ωB97M-V single point of a molecule in our DFT code, with a search for lower electronic states (8 atoms): 86 s on 16 vCPUs (AMD EPYC)."]}